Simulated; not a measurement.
{"formula": "TeSeO4", "space_group": "Cc", "property": "spontaneous polarisation and its reversal", "method": {"name": "r²SCAN, by the Berry phase along a path from a relaxed non-polar structure, at 0 K", "program": "The DFT code, with our own scripts for that structure, the path, the branch and the barrier", "known_error": "No measurement tests this route's polarisation, but those of 22 ferroelectric phases were typically 28% from the measured ones in our tests."}, "notes": ["The polarisation by this route is the change from the reference, a non-polar structure halfway to the reversed crystal, on the one branch that the Berry phase follows over 11 points of a path from there to the crystal, which are interpolated and not relaxed. It is the charge that this route carries, and one that moves other atoms, or turns whole molecules, can give another size or the opposite sign.", "The components add as vectors along the cell's oblique axes, and so aren't projections.", "The reference was relaxed with its symmetry held, and is given with its own axes, origin and order of sites.", "The values leave out spin–orbit coupling.", "The remaining notes are on the crystal's structure and ground state.", "The gap in r²SCAN is typically 20 to 30% too narrow, by our tests.", "With spin–orbit coupling a gap in r²SCAN is usually too narrow, so it needn't be nearer the real one than the gap without."], "caution": "Some of these results are doubtful; see the notes after them.", "values": {"spontaneous_polarisation_μC_per_cm2": null, "switching_barrier_upper_bound_meV_per_atom": 276, "polar_well_depth_upper_bound_meV_per_atom": 260, "ideal_switching_field_upper_bound_MV_per_cm": null, "polarisation_by_this_route_μC_per_cm2": 36.1, "its_components_along_the_axes_μC_per_cm2": {"a": -1.3, "c": -36.8}, "quanta_between_branches_μC_per_cm2": {"a": 68.5, "c": 37.8}, "shifts_along_the_polarisation_Å": {"Te": -0.33, "Se": 0.75, "O1": -0.29, "O2": -0.33, "O3": 0.17, "O4": 0.45}, "reference_band_gap_eV": 1.16, "reference_energy_above_the_crystal_meV_per_atom": 260, "reference_structure": {"space_group": "Imma", "cell": {"a": 3.601, "b": 5.921, "c": 16.796}, "sites": [["Te", "4e", 0, 0.25, 0.1041], ["Se", "4e", 0, 0.25, 0.6516], ["O", "4e", 0, 0.25, 0.3499], ["O", "4e", 0, 0.25, 0.5558], ["O", "8h", 0, 0.0412, 0.8392]]}}, "structure": {"cell": {"a": 8.078, "b": 12.558, "c": 4.461, "beta": 123.4}, "sites": [["Te", "4a", 0, 0.1107, 0], ["Se", "4a", 0.0015, 0.3777, 0.2584], ["O", "4a", 0.1882, 0.3902, 0.1808], ["O", "4a", 0.3147, 0.1068, 0.3124], ["O", "4a", 0.4979, 0.4528, 0.885], ["O", "4a", 0.4988, 0.2544, 0.8238]], "relaxed_in": "r²SCAN", "starting_structure": "a measured one from the Crystallography Open Database"}, "ground_state": {"method": "r²SCAN", "program": "dft", "energy_above_hull_meV_per_atom": 0, "magnetic_order": "none"}, "notes_on_the_results": {"notes": ["The polarisation is given as this route's and not as the crystal's, since the route breaks covalent bonds of O and Te, and so doesn't show that a field could reverse the crystal.", "The shifts of the crystal's sites run from the reference to the crystal, and are measured from the mean of the O atoms. The largest shift in any direction is 0.88 Å, of O.", "The path has a hump, 42% of the way from the crystal to the reference. It may be far smaller or absent on a better path, and another route could be easier. Without the hump, the barrier would be the reference's own height.", "No switching field is given, since that needs a clear barrier, and a polarisation that is sizeable and grows steadily all along the path.", "The path has a gap at every point that was calculated.", "The remaining notes are on the crystal's structure and ground state.", "The crystal's structure is within 0.1 Å of space group Ima2.", "The crystal's relaxation began in space group P1 with 12 atoms in the primitive cell, and ended within 0.03 Å of the higher symmetry of space group Cc."]}, "run_times": {"this_property": ["r²SCAN relaxation, unconverged (12 atoms, 45 k-points, 30 steps): 1.9 min on 4 vCPUs (AMD EPYC).", "r²SCAN relaxation (12 atoms, 60 k-points, 8 steps): 40 s on 4 vCPUs (AMD EPYC).", "r²SCAN relaxation (12 atoms, 240 k-points, 2 steps): 20 s on 16 vCPUs (AMD EPYC).", "r²SCAN single point with band energies (12 atoms, 60 k-points, bands at 127 k-points): 11 s on 16 vCPUs (AMD EPYC).", "r²SCAN single point with band energies (12 atoms, 60 k-points, bands at 48 k-points): 9 s on 4 vCPUs (AMD EPYC).", "r²SCAN single point with Berry-phase polarisation, 13 runs (12 atoms, 7×7×7 k-mesh): 33 to 60 s each on 16 vCPUs, summing to 9.9 min.", "Together these used 3.0 vCPU-hours."]}}